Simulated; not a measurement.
{"fragment": "Cu(hfac)(vtms)", "formula": "CuSiC10H13O2F6", "covered_by": "hfac*, 3 in the cell, or 1.6 a nm²", "abbreviations": {"vtms": "vinyltrimethylsilane, SiC5H12", "hfac": "hexafluoroacetylacetonate, C5HO2F6"}, "face": "θ-CuAl₂(001)", "about": "Part of a network of reactions for the thermal atomic layer deposition of CuAl2 on itself. The slab was cut from the crystal at rev-vdW-DF2's lattice (a = 6.044, c = 4.870 Å), and is 7.1 Å thick, with its lowest 55% of atoms held and Al outermost. In rev-vdW-DF2 it had the lowest surface energy of 29 endings of 9 low-index faces that aren't polar, each in its smallest cell, at chemical potentials midway between those of the film's equilibria with its two neighbouring solids. In rev-vdW-DF2's tests of this slab with Cl, CO and an adatom, a finer k-mesh than the energies' moved an energy of adsorption by up to 0.07 eV (5.8%), a wider cell (where the site was the same) by 0.02 eV (1.8%), and more held layers by 0.10 eV (8.0%), where the percentages are of those energies' mean size. The film is taken to be this form of the crystal, though it may grow in another, or be amorphous.", "method": "Plane-wave PAW DFT in our DFT code. rev-vdW-DF2 made the structures and vibrations, from starts that learned potentials proposed, and r²SCAN+rVV10, optB88-vdW and RPBE are single points on those structures. optB88-vdW is close kin to rev-vdW-DF2, so their agreement shows little. RPBE has no dispersion, so it binds large fragments too weakly, to the slab and to each other. A star marks what is adsorbed. Energies are electronic, with no zero-point energy unless they say so. PET-MAD ran with D3 dispersion. The slab is Al80Cu30, with its lowest 60 atoms held, in a cell of 1.83 nm² by 30 Å, with a dipole correction. Its k-mesh is 2×2 shifted for structures and 3×3 for energies, which are extrapolated from a Gaussian smearing of 0.2 eV. Each energy had a search for lower electronic states. rev-vdW-DF2's also tested for a magnet, and the other methods have spin only where it found one. In a bond or a structure the slab's atoms are marked (s) and the layer's (l), and z is from the slab's highest atom under the layer alone. Atoms count as bonded within 1.22 times the sum of their covalent radii plus 0.1 Å, and hollows of different stacking aren't told apart. Wavenumbers are with the slab held still, so by the reduced mass the stretch of a bond to one of its atoms is too low, by up to about half where that atom is much the lighter. The layer is held still too, so the stretch of a heavy atom's bond to one of its light atoms can be several times too low. The layer's copies are spectators, and whatever the equation names is added to them. Every structure has that same count, which stay whole on the slab but are arranged anew, and its energy is taken against the layer alone, as its own search arranged it, which needn't be the lowest way. What is added can squeeze the spectators into the rest of a small cell, which can cost more than on a wide face at this coverage. Only a metal atom that is added, bare or in a complex, may bond to spectators, and not if one of its ligands is their like. Any other bond to one counts as another species, and so as another step. Whether such a layer would form, or last at a process's temperature, isn't tested here.", "the_layer_alone_in_rev-vdW-DF2": {"copies_by_their_bonds": {"C to 1 Al; O to 1 Al; O to 2 Al": 1, "C to 1 Al; O to 2 Al (×2)": 1, "C to 1 Al (×2); C to 2 Al; O to 2 Al (×2)": 1}, "it_rebuilds_the_face": "It moves atoms of the slab by up to about 1.0 Å."}, "known_errors": ["Against 9 binding energies of H, O and small molecules on Ru, Rh and Ir, derived from measurements, the mean absolute error was 0.33 eV (29% of the mean size) in rev-vdW-DF2, 0.49 (43%) in r²SCAN+rVV10, 0.33 (29%) in optB88-vdW and 0.29 (25%) in RPBE. In rev-vdW-DF2, all of them were too strong. RPBE's error is mostly that of NH₃ and two alkanes, which it binds too weakly or not at all. In rev-vdW-DF2, 7 differences between them of over 0.2 eV (0.61 on average) were 25% off, and 100% had the right sign. So rev-vdW-DF2 missed our pass mark (0.2 eV and 25%, with differences under 50% off and 85% right in sign). Trends between faces are barely tested. No measured case had a halogen, a precursor or a large ligand, or was on Mo or a compound.", "In all 26 whole reactions that were checked against tabulated enthalpies (of metal halides, carbonyls and RuO₄), all four methods put the way from the gaseous precursor to the film too far uphill, by a mean 1.6 to 1.9 eV a molecule (47% to 57% of the mean size). Their spread doesn't show this error, and how it's shared among the steps is unknown.", "That check is of clean faces. Among spectators only two values were checked, water's binding among O on Ru and CO's barrier to burning among O on Rh (with 0.44 of a layer, against the measured 0.5), and the mean absolute error was 0.18 eV (20% of the mean size) in rev-vdW-DF2, 0.33 (37%) in r²SCAN+rVV10, 0.18 (21%) in optB88-vdW and 0.27 (30%) in RPBE. These are too few for a pass.", "A lower arrangement may exist. A fragment that is no step's reactant has seldom had such a start.", "Of 161 random states and tops on covered faces, a search twice as long from another seed found one lower by over 0.1 eV for 29 (18%), by 1.12 eV at most, and only a higher one for 25. It found one for 1 of the 2 that had none.", "In 14 random cases with no spin in the narrower cells, VASP's r²SCAN+rVV10 gave the saddles' heights over their two ends within 0.008 eV of this program's on average (1.0% of their mean size), and 0.04 eV at worst."], "search": "The learned potential PET-MAD relaxed 112 starts, and then 96 changes to the lowest. The starts brought the free molecule down onto the layer or into a hole in it, or took its poses from the clean face, so a lower form may lie behind a barrier. Some were set aside, as it broke up (11 starts); a spectator broke up (6 starts). Another learned potential relaxed the lowest again. DFT relaxed 6 of the proposed structures. The given state is from one that was taken from the path of a step.", "reaction": "Cu(hfac)(vtms)(g) → Cu(hfac)(vtms)*", "its_energy_eV": {"covered": {"rev-vdW-DF2": -2.5, "r²SCAN+rVV10": -2.9, "optB88-vdW": -2.99, "RPBE": 0.38, "range": "3.37 eV, 154% of their mean size (0.49 eV without RPBE)", "signs": "differ, but only by RPBE's"}, "clean": {"rev-vdW-DF2": -3.35, "r²SCAN+rVV10": -3.55, "optB88-vdW": -3.68, "RPBE": -1.24}}, "rise_from_the_clean_face_eV": {"rev-vdW-DF2": 0.85, "r²SCAN+rVV10": 0.65, "optB88-vdW": 0.69, "RPBE": 1.62, "range": "0.97 eV, 102% of their mean size (0.20 eV without RPBE)", "signs": "agree"}, "entrance": "PET-MAD pressed the molecule through the layer onto the slab and lifted it off in several ways, and DFT relaxed only the highest point of the lowest one or two, with the height of its centre held and springs that keep its bonds from stretching far, which can raise it. A point whose layer then moved by over 0.8 Å is passed over, so the easiest way in may be lower. It lay 5.6 Å from the slab, and at -0.18 eV against the free molecule in rev-vdW-DF2. So no clear barrier over the gas was seen, but the potential may hide one further in. The layer moved by up to 0.3 Å in that relaxation, so a point further in may lie higher.", "in_rev-vdW-DF2": {"bonded": "Cu to 2 Al; O to 1 Al (×2); C to 1 Al", "bonded_on_the_clean_face": "Cu to 3 Al; O to 1 Al (×2); C to 1 Al", "bonds_to_the_slab_Å": {"Cu1–Al(s)": [2.45, 2.65], "O20–Al(s)": [1.78], "C21–Al(s)": [2.16], "O25–Al(s)": [1.86]}, "own_bonds_Å": {"Cu1–C2": 2.06, "Cu1–C5": 2.15, "C2–C5": 1.39, "C5–Si7": 1.9, "Si7–C8": 1.88, "Si7–C12": 1.87, "Si7–C16": 1.88, "O20–C21": 1.42, "C21–C22": 1.47, "C22–C24": 1.36, "Cu1–O25": 2.06, "C24–O25": 1.36, "C24–C26": 1.51, "C26–F27": 1.36, "C26–F28": 1.36, "C26–F29": 1.35, "C21–C30": 1.53, "C30–F31": 1.36, "C30–F32": 1.35, "C30–F33": 1.37}, "bader_charge_e": -2.32, "bader_charges_e": {"Cu1": 0.02, "C2": -0.12, "C5": -0.73, "Si7": 2.79, "C8": -0.7, "C12": -0.72, "C16": -0.71, "O20": -1.29, "C21": 0.04, "C22": -0.04, "C24": 0.52, "O25": -1.32, "C26": 1.72, "F27": -0.62, "F28": -0.64, "F29": -0.63, "C30": 1.68, "F31": -0.62, "F32": -0.64, "F33": -0.66}, "work_function_eV": {"the_layer_alone": 5.11, "with_it": 4.69}, "to_the_nearest_spectators_Å": ["H4–F(l) 2.44", "F29–F(l) 2.66", "Cu1–F(l) 3.03"], "structure_Å": "Cu1 0.00 0.00 1.39; C2 -0.19 1.78 2.40; H3 -0.95 2.25 1.77; H4 0.74 2.34 2.50; C5 -0.54 0.79 3.31; H6 -1.58 0.46 3.25; Si7 0.31 0.49 4.98; C8 0.84 2.19 5.60; H9 1.60 2.64 4.95; H10 1.27 2.12 6.61; H11 -0.02 2.88 5.64; C12 1.81 -0.63 4.91; H13 1.57 -1.63 4.53; H14 2.23 -0.74 5.93; H15 2.60 -0.20 4.28; C16 -1.02 -0.25 6.07; H17 -1.34 -1.23 5.69; H18 -1.90 0.40 6.12; H19 -0.65 -0.40 7.10; O20 -2.44 0.03 1.00; C21 -3.38 -1.00 1.30; C22 -2.76 -2.16 1.96; H23 -3.42 -2.77 2.58; C24 -1.46 -2.57 1.93; O25 -0.41 -2.02 1.27; C26 -1.01 -3.65 2.89; F27 -0.29 -3.09 3.92; F28 -0.18 -4.55 2.30; F29 -2.04 -4.32 3.45; C30 -4.45 -0.40 2.21; F31 -3.95 0.14 3.35; F32 -5.37 -1.32 2.58; F33 -5.14 0.61 1.60; Al(s) 0.02 -1.83 -0.53; Al(s) 1.01 1.04 -0.59; Al(s) -2.15 0.34 -0.74; Al(s) -4.22 -1.73 -0.54; F(l) 3.07 1.59 2.51; F(l) -1.48 -6.88 2.99; F(l) 2.44 -1.78 1.48"}, "notes": ["Cu(hfac)(vtms)* is bound differently on the clean face (Cu to 3 Al; O to 1 Al (×2); C to 1 Al), so the two faces' values are of unlike states."], "doubts": ["Some of these results are doubtful; see the notes after them."], "notes_on_the_results": {"doubts": ["Cu(hfac)(vtms)*, with the layer, moves an atom of the slab by about 0.99 Å, so it doesn't simply lie on the face as that was cut.", "On PET-MAD 40 of 112 starts of Cu(hfac)(vtms)* on the clean face broke up, so it may split as it lands. Its state is only the lowest that stayed whole."]}, "run_times": ["a search for a fragment's layers with the learned potential PET-MAD (208 atoms): 3,384 s on 16 vCPUs (AMD EPYC).", "anneals by molecular dynamics, and relaxations with a learned potential, and not DFT (152 atoms): 115 s on one shared H100.", "relaxations with a learned potential, and not DFT, 2 runs (152 to 185 atoms): 2 s each on one shared H100.", "rev-vdW-DF2 relaxation of a slab in our DFT code, 11 runs (152 to 185 atoms): 135 to 1,764 s each on 16 vCPUs (AMD EPYC, Intel Xeon).", "rev-vdW-DF2 single point on a slab in our DFT code, with a search for lower electronic states, 3 runs (152 atoms): 77 to 231 s each on 16 vCPUs (AMD EPYC, Intel Xeon).", "a search for a fragment's poses with the learned potential PET-MAD (143 atoms): 3,573 s on 16 vCPUs (AMD EPYC).", "a search for a fragment's poses among spectators with the learned potential PET-MAD (185 atoms): 7,971 s on 16 vCPUs (Intel Xeon).", "a run of our DFT code that needed more memory, 4 runs (152 to 185 atoms): 235 to 619 s each on 16 vCPUs (AMD EPYC, Intel Xeon).", "rev-vdW-DF2 single point on a slab in our DFT code, with a search for lower electronic states, 4 runs (152 to 185 atoms): 250 to 781 s each on 32 vCPUs (AMD EPYC, Intel Xeon).", "r²SCAN+rVV10 single point on a slab in our DFT code, with a search for lower electronic states, 4 runs (152 to 185 atoms): 651 to 927 s each on 16 vCPUs (Intel Xeon).", "optB88-vdW single point on a slab in our DFT code, with a search for lower electronic states, 4 runs (152 to 185 atoms): 140 to 301 s each on 16 vCPUs (AMD EPYC, Intel Xeon).", "RPBE single point on a slab in our DFT code, with a search for lower electronic states, 4 runs (152 to 185 atoms): 97 to 339 s each on 16 vCPUs (AMD EPYC, Intel Xeon).", "rev-vdW-DF2 force constants of an adsorbate by finite differences in our DFT code, 6 runs (185 atoms): 1,029 to 4,584 s each on 16 vCPUs (AMD EPYC, Intel Xeon).", "rev-vdW-DF2 relaxation with a molecule's height held in our DFT code, with the learned potential PET-MAD choosing the steps, 2 runs (185 atoms): 589 to 1,610 s each on 16 vCPUs (Intel Xeon)."]}